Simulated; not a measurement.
{"formula": "PdCr6S8", "space_group": "R-3", "property": "magnetocrystalline anisotropy and orbital moments", "method": {"name": "r²SCAN with spin–orbit coupling, in the projected form, by second variation, without the spins' canting", "program": "dft", "known_error": "Our tests hardly cover such a crystal, and so don't give its error. r²SCAN has no unique form for spins that can tilt. On 60 random magnets with small cells, in the DFT code but with older PAW data and coarser k-meshes, the spin–orbit part in its multicollinear form, which we trust less, differed from the projected form's by a median of 21%, and had the other sign for 6."}, "notes": ["The anisotropy is for 0 K, and includes the dipolar energy. We haven't tested the orbital moments against measurements.", "An element's sites are numbered as they come in the structure.", "The remaining notes are on the crystal's structure and ground state.", "r²SCAN can choose the wrong magnetic order, or give one to a crystal that really has none."], "caution": "Some of these results are doubtful; see the notes after them.", "structure": {"cell": {"a": 9.531, "c": 10.254}, "sites": [["Pd", "3a", 0, 0, 0], ["Cr", "18f", 0.0167, 0.1865, 0.3801], ["S", "6c", 0, 0, 0.224], ["S", "18f", 0.0369, 0.4018, 0.2598]], "relaxed_in": "r²SCAN", "starting_structure": "a calculated one from the Alexandria database"}, "values": {"anisotropy_constant_MJ_per_m3": -0.3, "anisotropy_energy_meV_per_magnetic_atom": -0.084, "easy_plane_at_right_angles_to": "c", "direction_is_clear_of_the_known_error": null, "orbital_moments_μB": {"spins along c": {"Cr": -0.013, "S1": 0.001}, "spins along a": {"Cr": -0.014, "S1": -0.003}}}, "ground_state": {"method": "r²SCAN", "program": "dft", "energy_above_hull_meV_per_atom": 149, "magnetic_order": "antiferromagnetic"}, "notes_on_the_results": {"notes": ["In the calculated order, spins are parallel out to 2.95 Å, and opposed in all of the Cr–Cr pairs at 2.99 Å and in all at 4.20 Å. The real crystal's pattern can be another.", "These values may be far off, even in sign, since it is an insulator whose Cr has 3 of one spin's d orbitals, and none of the other's, over 80% full, but doesn't lie in an octahedron of anions.", "Spin–orbit coupling is added to the collinear state by second variation. In r²SCAN the spin moments within atomic spheres are Cr ±2.57, S1 ±0.09 μB. Without spin–orbit coupling, and on a rough k-mesh, the gap is about 0.2 eV.", "The spins come out lying in the plane at right angles to c. Along c they cost 0.084 meV per magnetic atom more, so K = −0.300 MJ/m³, to within about 0.029 from the k-points and their smearing. In our tests on insulators semilocal functionals have missed by as much as this K, so which direction is easiest is in some doubt.", "In meV per magnetic atom, the energy along a less that along c is made of −0.056 from spin–orbit coupling in second variation and −0.028 from the dipolar fields between the atoms (without a sample's shape). Half the change in each element's spin–orbit energy is Pd −0.042, Cr −0.008, S −0.005. That splits what two elements cause together equally between them, and would add up to the first part if second order were exact.", "Orbital moments are means over a site's atoms, projected on orthogonalised (Löwdin) atomic orbitals, in second variation, and positive where parallel to the atom's spin.", "The dipolar part is summed over the spin density of the run without spin–orbit coupling. It leaves out each atom's field on itself, taking an atom to be all the points that lie nearest to it. With touching spheres as the atoms, it would be −0.026 meV per magnetic atom, in place of −0.028.", "In its projected form, r²SCAN sees the spin density only along the direction that is being tested, so a tilt of the spins away from that direction has no exchange field. Symmetry lets the spins cant when they lie along some of these directions. The projected form leaves out the energy of that canting, which can exceed the whole anisotropy, and reverse its sign. Second variation in the multicollinear form, which includes canting but can also give an ion a false anisotropy, above all one of spin ½, would make the whole energy along a less that along c −0.046 meV per magnetic atom, in place of −0.084.", "The finest k-mesh has 432 points, with a smearing of 0.05 eV. The directions are compared by their free energies at that smearing. The PAW data and the cutoff, of 528 eV, are the defaults of the DFT code.", "The remaining notes are on the crystal's structure and ground state.", "Calculated moments can open a gap as narrow as this crystal's in one that is really a metal, as r²SCAN's do in TaSe₂, though a real gap may also be wider."]}, "run_times": {"this_property": ["r²SCAN single point (15 atoms, 54 k-points, spin-polarised): 58 s on 4 vCPUs (Intel Xeon).", "NumPy and SciPy, dipolar sum over the spin density: 24 s on 4 vCPUs (Intel Xeon).", "r²SCAN single point with force-theorem magnetic anisotropy, continued from the converged state, 2 runs (15 atoms, 54 k-points, 432-point k-mesh for the non-self-consistent bands, spin-polarised): 7.8 to 11 min each on 4 vCPUs (Intel Xeon).", "Together these used 81 vCPU-minutes."]}}